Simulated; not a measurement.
{"formula": "HoAlO3", "space_group": "Pnma", "property": "lattice thermal conductivity", "of": {"temperature_K": 600}, "method": {"name": "the phonons' Boltzmann equation with three-phonon, four-phonon and isotope scattering, and wave-like tunnelling between branches, on forces from r²SCAN", "program": "Our DFT code, phono3py 4.13 and FourPhonon 1.3, with our own scripts for the force constants", "known_error": "In our test of r²SCAN near 300 K on 44 crystals that are bonded in three dimensions, it lay typically 13% above single crystals' measured values and 50% above polycrystals', and one in ten was off by a factor of 2."}, "notes": ["The conductivity is a mean over directions, for the perfect lattice as it is at 0 K, whether or not that survives to this temperature.", "The force constants were fitted to the forces in 70 randomly displaced supercells, with Born charges found by perturbation theory in our DFT code with r²SCAN.", "The strongest bonds set the cubic forces' share, which says little of a loosely held atom.", "The carriers' medians are weighted by the heat that each mode carries, and that of the free path needn't be the product of the other two. These medians follow whichever modes still carry the heat, so more scattering can raise them.", "Branches are counted from the lowest at each wavevector.", "The phonons' mesh has 315 wavevectors, and a listed mode's share of the heat is that of all its equivalent wavevectors together. The modes nearest Γ also stand for the longer waves that the mesh misses, so their shares, and those of the lowest frequencies, depend on the mesh.", "Tunnelling between branches is in the conductivity, and is left out of the shares of the heat and of the medians.", "The 4f levels of Ho, which scatter phonons and hold heat in a real crystal, are left out.", "Wavevectors q are in the reciprocal axes of the conventional cell.", "Our tests of these vibrations against measurement had no crystal with a partly filled 4f shell in the core.", "The remaining notes are on the crystal's structure and ground state.", "Ho is calculated as trivalent, with its 4f electrons held in the core, so their moment and levels are left out. Its PAW file is pslibrary's, regenerated with an added f projector that was set by agreement with VASP.", "The gap in r²SCAN is usually too narrow, but the 4f levels that are left out, above all Pr's and Tb's, can really lie inside a wide gap, and make the real one narrower still."], "caution": "The crystal's structure or ground state is in some doubt; see the notes after the results.", "structure": {"cell": {"a": 5.322, "b": 7.346, "c": 5.146}, "sites": [["Ho", "4c", 0.0567, 0.25, 0.4863], ["Al", "4a", 0, 0, 0], ["O", "4c", 0.4764, 0.25, 0.588], ["O", "8d", 0.2048, 0.5463, 0.7044]], "relaxed_in": "r²SCAN", "starting_structure": "a measured one from the Crystallography Open Database"}, "values": {"conductivity_W_per_m_K": 5.4, "conductivity_by_axis_W_per_m_K": {"a": 4.8, "b": 5.9, "c": 5.6}, "isotopically_pure_conductivity_W_per_m_K": 5.5, "conductivity_in_100_nm_grains_W_per_m_K": 4.1, "conductivity_by_axis_within_one_100_nm_grain_W_per_m_K": {"a": 3.7, "b": 4.5, "c": 4.1}, "frequency_below_which_heat_is_carried_in_100_nm_grains_cm-1": {"50%": 84, "90%": 479}, "percent_of_heat_by_the_lowest_three_branches_in_100_nm_grains": 64, "lattice_thermal_diffusivity_mm2_per_s": 1.4, "isochoric_heat_capacity_MJ_per_m3_K": 3.76, "heat_carriers": {"median_free_path_nm": 31, "median_speed_km_per_s": 3.2, "median_lifetime_ps": 8.8, "percent_of_heat_capacity_that_carries_half_the_heat": 0.49}, "frequency_below_which_heat_is_carried_cm-1": {"50%": 73, "90%": 396}, "percent_of_heat_by_frequency_cm-1": {"0 to 100": 74, "100 to 200": 8, "200 to 300": 3, "300 to 400": 5, "400 to 500": 4, "500 to 600": 4, "over 600": 2}, "percent_of_heat_by_branch": {"1": 20, "2": 30, "3": 24, "4": 2, "5": 1, "6": 1, "7 to 60": 22}, "modes_that_carry_the_most_heat": [{"branch": 3, "at": "q = (0, 0, 1/9)", "equivalent_wavevectors": 2, "frequency_cm-1": 50, "speed_km_per_s": 6.5, "lifetime_ps": 31, "percent_of_heat": 5.4}, {"branch": 2, "at": "q = (1/7, 0, 0)", "equivalent_wavevectors": 2, "frequency_cm-1": 41, "speed_km_per_s": 4.4, "lifetime_ps": 32, "percent_of_heat": 3.5}, {"branch": 3, "at": "q = (0, 1/5, 1/9)", "equivalent_wavevectors": 4, "frequency_cm-1": 78, "speed_km_per_s": 5.8, "lifetime_ps": 11, "percent_of_heat": 3.5}, {"branch": 2, "at": "q = (1/7, 0, 1/9)", "equivalent_wavevectors": 4, "frequency_cm-1": 50, "speed_km_per_s": 4.0, "lifetime_ps": 21, "percent_of_heat": 3.0}, {"branch": 3, "at": "q = (1/7, 1/5, 0)", "equivalent_wavevectors": 4, "frequency_cm-1": 85, "speed_km_per_s": 5.3, "lifetime_ps": 10, "percent_of_heat": 2.7}, {"branch": 2, "at": "q = (0, 1/5, 0)", "equivalent_wavevectors": 2, "frequency_cm-1": 41, "speed_km_per_s": 4.3, "lifetime_ps": 25, "percent_of_heat": 2.7}, {"branch": 3, "at": "q = (0, 1/5, 0)", "equivalent_wavevectors": 2, "frequency_cm-1": 60, "speed_km_per_s": 6.1, "lifetime_ps": 12, "percent_of_heat": 2.6}, {"branch": 2, "at": "q = (0, 0, 1/9)", "equivalent_wavevectors": 2, "frequency_cm-1": 31, "speed_km_per_s": 4.2, "lifetime_ps": 35, "percent_of_heat": 2.5}], "heat_capacity_weighted_anharmonic_linewidth_percent_of_frequency": 3.3, "cubic_forces_at_classical_thermal_displacements_percent_of_harmonic": 17, "four_phonon_percent_of_heat_carrying_phonons_scattering": 9, "tunnelling_percent_of_conductivity": 16}, "ground_state": {"method": "r²SCAN", "program": "our DFT code", "energy_above_hull_meV_per_atom": 0, "magnetic_order_without_4f_moments": "none"}, "notes_on_the_results": {"notes": ["The conductivity would be 9% higher without four-phonon scattering, and unchanged in the relaxation-time approximation.", "Our own correction for the longest sound waves, which phono3py's mesh samples poorly, gives 15% of the conductivity.", "The grains' walls are taken to scatter every phonon. The conductivity in grains includes 0.85 W/(m K) of tunnelling, which was calculated again with the walls' scattering added to the modes' widths. The values by axis within one grain include tunnelling.", "Tunnelling isn't calculated again for the mean values without four-phonon scattering and with one isotope of each element, but is held at 0.85 W/(m K).", "By the fitted force constants, the lowest optical mode at Γ is 101 cm⁻¹, moving the atoms mostly along b, with 94% of its kinetic energy on Ho; and the lowest mode of the waves that double the cell, at q = (1/2, 0, 1/2), is 80 cm⁻¹, with 90% of its kinetic energy on Ho. A mode can be low because its atoms are heavy, so these shares needn't show which atom is held most loosely.", "A separate calculation of its harmonic spectrum, by frozen waves, found no imaginary mode at its own wavevectors.", "The remaining notes are on the crystal's structure and ground state.", "Learned potentials relaxed some other structures of this formula and put them higher, and DFT didn't calculate them, so one may still be lower."]}, "run_times": {"this_property": ["Drawing of randomly displaced supercells: 3 s on 4 vCPUs (AMD EPYC).", "Our DFT code, r²SCAN single point, 70 runs: from 6 s (60 atoms, 2×2×2 k-mesh) to 19 s (100 atoms, 2×2×2 k-mesh) on 16 vCPUs, summing to 14 min.", "Our DFT code, r²SCAN single point, 4 runs (60 atoms, 6 k-points): 16 to 21 s each on 4 vCPUs (AMD EPYC), summing to 73 s.", "Our DFT code, r²SCAN DFPT permittivity and Born charges with their ground state (20 atoms, 54 k-points, 96-point k-mesh for the field's response in a reduced basis): 82 s on 16 vCPUs (AMD EPYC).", "phono3py and FourPhonon, phonon Boltzmann transport with three-phonon scattering and randomly sampled four-phonon processes, after a fit of force constants to given forces (20 atoms, 315 three-phonon q-points): 4.4 min on 16 vCPUs (AMD EPYC).", "Together these used 5.4 vCPU-hours."]}}